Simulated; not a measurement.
{"formula": "Mo(SO4)2", "space_group": "P-1", "property": "band gap and magnetic moments under pressure", "method": {"name": "r²SCAN+U+rVV10 (U = 2.7 eV on Mo), from cells of slightly less and more volume with the shape and atoms relaxed, at 0 K", "program": "dft", "known_error": "In our tests of r²SCAN on nine mostly stiff crystals without moments, the gap's dE/d ln V was on average 1.0 eV from the measured one and its dE/dP 7 meV per GPa, though a soft crystal's error per GPa can be many times that, and those tests say nothing of a magnet's slopes."}, "notes": ["Its molecules, chains or layers are only weakly bound to one another, so the modulus, and any slope per GPa, is rough.", "The remaining notes are on the crystal's structure and ground state.", "r²SCAN+U+rVV10 can choose the wrong magnetic order, or give one to a crystal that really has none.", "With a U, an order of the d orbitals can distort a crystal far more than it really does."], "caution": "Some of these results are doubtful; see the notes after them.", "structure": {"cell": {"a": 4.739, "b": 5.677, "c": 5.852, "alpha": 66.71, "beta": 80.95, "gamma": 81.1}, "sites": [["Mo", "1a", 0, 0, 0], ["S", "2i", 0.3355, 0.1943, 0.2029], ["O", "2i", 0.2197, 0.3006, 0.9454], ["O", "2i", 0.2211, 0.9353, 0.3111], ["O", "2i", 0.2527, 0.3565, 0.339], ["O", "2i", 0.3432, 0.8486, 0.8365]], "relaxed_in": "r²SCAN+U+rVV10 (U = 2.7 eV on Mo)", "starting_structure": "a calculated one from the Alexandria database"}, "values": {"gap_slope_with_pressure_meV_per_GPa": -38.3, "gap_slope_with_log_volume_eV": 0.68, "least_direct_gap_slope_with_log_volume_eV": 0.44, "log_moment_slope_with_log_volume": 0.05, "hydrostatic_bulk_modulus_GPa": 17.7}, "ground_state": {"method": "r²SCAN+U+rVV10", "program": "dft", "energy_above_hull_meV_per_atom": 31, "band_gap_eV": 1.52, "magnetic_order": "ferromagnetic", "kind_of_order_is_decided_in_this_method": false}, "notes_on_the_results": {"notes": ["With 2% less and more volume (steps of 0.02 in ln V), and the shape and atoms relaxed, in the same magnetic order, the pressure changes by +0.39 and −0.32 GPa, which is a bulk modulus of 17.7 GPa. Each 1% of volume changes a by 0.00%, b by 0.43% and c by 0.46%, and the angles too.", "The r²SCAN+U+rVV10 gap changes by −15 meV when squeezed and by +13 meV when stretched, so dE/d ln V is 0.68 eV and dE/dP is −38.3 meV per GPa.", "The least direct gap changes by −9 meV when squeezed and by +8 meV when stretched, so its dE/d ln V is 0.44 eV and its dE/dP is −24.8 meV per GPa.", "The integral of the spin density's size, which is 0.20 μB per atom, changes by −0.10% when squeezed and by +0.09% when stretched, so d ln m/d ln V is 0.05. The net moment doesn't change.", "A slope of under 1 eV in the volume is within the method's error, so even its sign is unsure.", "The remaining notes are on the crystal's structure and ground state.", "The crystal's relaxation began in space group C2/m with 11 atoms in the primitive cell, and didn't keep that symmetry.", "The magnetic order is undecided, since the lowest states are too close to rank with confidence.", "The gap depends on the order: in r²SCAN+U+rVV10 and on the same k-points, another state, with opposed spins and no net moment, has a gap that is 0.06 eV wider.", "The gap in r²SCAN+U+rVV10 may be too narrow, but a U on Mo or W can also open a gap in a crystal that is really a metal."]}, "run_times": {"this_property": ["r²SCAN+U+rVV10 relaxation in a fixed cell, 9 runs (11 atoms, 280 k-points, spin-polarised): from 21 s (1 step) to 91 s (7 steps) on 16 vCPUs (Intel Xeon), summing to 9.0 min.", "r²SCAN+U+rVV10 single point with band energies, 3 runs (11 atoms, 280 k-points, spin-polarised): from 19 s (bands at 120 k-points) to 45 s (bands at 121 k-points) on 16 vCPUs (Intel Xeon), summing to 88 s.", "Together these used 2.8 vCPU-hours."]}}